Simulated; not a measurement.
{"formula": "CsLiY2S4", "space_group": "Cmcm", "property": "spin–orbit splittings at the band edges", "method": {"name": "r²SCAN with spin–orbit coupling", "program": "dft", "known_error": "In our tests on 11 semiconductors with no atom heavier than tellurium, r²SCAN's split-off energies were typically 5% under the measured ones (in Carrier and Wei, arXiv:cond-mat/0403409), while its gaps are usually too narrow, and its spin splittings have had only one test against measurement (Sakano et al., arXiv:1205.3005)."}, "notes": ["The bands, and so the gap, were made self-consistent with spin–orbit coupling, with no atom moved.", "The crystal has an inversion, which with time reversal keeps every level twofold, so no band's spins are split.", "Coordinates of k are in the reciprocal axes of the conventional cell.", "The remaining notes are on the crystal's structure and ground state.", "The gap in r²SCAN+rVV10 is typically 20 to 30% too narrow, by our tests."], "values": {"r²SCAN_gap_without_the_coupling_eV": 2.32, "r²SCAN_gap_with_the_coupling_eV": 2.32, "valence_top_at": "near k = (0, 1, 0.42)", "conduction_bottom_at": "zone-boundary point k = (0, 1, 0)", "valence_spin_splitting_meV": 0, "valence_spin_splitting_coefficient_α_eV_Å": 0, "conduction_spin_splitting_meV": 0, "conduction_spin_splitting_coefficient_α_eV_Å": 0}, "structure": {"cell": {"a": 4.051, "b": 13.77, "c": 14.046}, "sites": [["Cs", "4c", 0, 0.1047, 0.25], ["Li", "4c", 0, 0.8243, 0.25], ["Y", "8f", 0, 0.3654, 0.0598], ["S", "4a", 0, 0, 0], ["S", "4c", 0, 0.4102, 0.25], ["S", "8f", 0, 0.2583, 0.6028]], "relaxed_in": "r²SCAN+rVV10", "starting_structure": "a calculated one from the Alexandria database"}, "ground_state": {"method": "r²SCAN+rVV10", "program": "dft", "energy_above_hull_meV_per_atom": 14, "magnetic_order": "none"}, "notes_on_the_results": {"notes": ["Without the coupling, neither edge is a threefold level that lies clear of the other bands, so no split-off energy is given."]}, "run_times": {"this_property": ["r²SCAN single point, 2 runs (16 atoms): 17 s (96 k-points) and 24 s (24 k-points) on 4 vCPUs (Intel Xeon).", "r²SCAN single point with band energies (16 atoms, 24 k-points, bands at 60 k-points): 14 s on 16 vCPUs (Intel Xeon).", "r²SCAN single point with band energies, 2 runs (16 atoms, 24 k-points): 18 s (bands at 9 k-points) and 27 s (bands at 25 k-points) on 4 vCPUs (Intel Xeon).", "r²SCAN+SOC single point with band energies (16 atoms, 24 k-points, with a search for the band edges over many further k-points): 17 s on 16 vCPUs (Intel Xeon).", "Together these used 14 vCPU-minutes."]}}